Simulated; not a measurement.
{"formula": "LaV(PO4)2", "space_group": "C2", "property": "magnetic ordering temperature, exchange couplings and magnons", "method": {"name": "r²SCAN+U (U = 1 eV on V) fit to collinear orders' energies, with a classical Monte Carlo", "program": "The DFT code and UppASD 6.0.2", "known_error": "On oxides and fluorides with a U it was mostly too low, and came within a quarter of the measured ordering temperature for 7 of 9 in our first test but only 1 of 11 in a second, where it gave 0.1 to 2 times the measured one, and it was far too high for a ferromagnetic iodide."}, "notes": ["These values belong to the calculated collinear order, which may well not be the real one, and another order would have others.", "The couplings are from the energies of collinear orders, with the relaxed crystal held. 10 runs were made, in cells of up to 24 atoms. The k-meshes have 30 to 45 points.", "The model leaves out anisotropy, which can hold a collinear order against a small gain.", "The Curie–Weiss temperature is much rougher than an ordering temperature, and can have the wrong sign where couplings compete.", "A coupling's neighbours are the number of such pairs that an atom of its first site has, on average.", "With the same couplings, quantum spins S would have mean-field and Curie–Weiss temperatures (S + 1)/S times as large as these classical ones.", "With a U the couplings and magnons may still be too strong. Classical spins order too low, which can hide that in the temperature.", "The remaining notes are on the crystal's structure and ground state.", "In our tests on oxides, the gap in r²SCAN with a U missed measured ones by 0.5 eV on average, and was about as often too wide as too narrow.", "r²SCAN+U can choose the wrong magnetic order, or give one to a crystal that really has none."], "caution": "Some of these results are doubtful; see the notes after them.", "values": {"neel_temperature_K": null, "mean_field_temperature_K": null, "curie_weiss_temperature_K": -4.7, "model_keeps_the_order": false, "magnon_bandwidth_meV": null, "mean_spins_with_what_they_induce_μB": {"V": 2.0}, "chief_couplings": [{"pair": "V–V", "distance_Å": 4.76, "neighbours": 4, "spins": "half opposed", "J_meV": -0.11}, {"pair": "V–V", "distance_Å": 5.24, "neighbours": 2, "spins": "opposed", "J_meV": -0.38}, {"pair": "V–V", "distance_Å": 7.28, "neighbours": 2, "spins": "opposed", "J_meV": 0.0}, {"pair": "V–V", "distance_Å": 8.47, "neighbours": 4, "spins": "half opposed", "J_meV": 0.0}, {"pair": "V–V", "distance_Å": 8.97, "neighbours": 4, "spins": "parallel", "J_meV": 0.0}]}, "structure": {"cell": {"a": 7.942, "b": 5.236, "c": 7.281, "beta": 93.92}, "sites": [["La", "2a", 0, 0, 0], ["V", "2b", 0, 0.9639, 0.5], ["P", "4c", 0.1313, 0.4598, 0.2787], ["O", "4c", 0.0088, 0.2313, 0.2969], ["O", "4c", 0.0345, 0.7161, 0.2805], ["O", "4c", 0.1997, 0.4249, 0.087], ["O", "4c", 0.2385, 0.9528, 0.5599]], "relaxed_in": "r²SCAN+U (U = 1 eV on V)", "starting_structure": "a calculated one from the Alexandria database"}, "ground_state": {"method": "r²SCAN+U", "program": "dft", "energy_above_hull_meV_per_atom": 22, "magnetic_order": "antiferromagnetic"}, "notes_on_the_results": {"notes": ["They are fitted to E = −Σ J e·e over pairs of unit vectors, so a positive J favours parallel spins. There are 5 couplings, out to 9.0 Å, which take in those of longer bonds. The fit has no separate term for 2 bonds within that reach. They have as many terms as there are energies, so nothing tests the fit.", "All of one atom's couplings add up to: V +0.76 meV. In such a sum each counts as positive where it favours this order. In the model, parallel spins lie 0.99 meV per spin above this order, with the structure held.", "Cooled in UppASD, the model ends in a spiral or canted state, 0.02 meV per spin below this order. That gain is 4.2% of the cooled state's energy. In that state the V–V pairs at 4.76 Å that are parallel in this order have a mean cosine of −0.10, and the V–V pairs at 4.76 Å that are opposed in this order have a mean cosine of −0.21.", "In a classical Monte Carlo (UppASD) the cooled state orders at 0.68 K, against 3.1 K in mean field. Since that state isn't the collinear order that was calculated, neither of its temperatures is given as a value. In one direction its order has next to no stiffness, since its layers or chains are hardly coupled or since couplings cancel, and a lone layer or chain of such spins never quite orders. So the Monte Carlo's figure is only an estimate: the temperature at which the order spreads across the finite sample that was simulated, or across one of its layers. Whether and where the real crystal orders would depend on its anisotropy and on quantum fluctuations, which are left out."]}, "run_times": {"this_property": ["r²SCAN+U single point, 6 runs (24 atoms, spin-polarised): from 8 s (36 k-points) to 19 s (45 k-points) on 16 vCPUs (AMD EPYC), summing to 80 s.", "r²SCAN+U single point, 4 runs (24 atoms, spin-polarised): from 21 s (32 k-points) to 33 s (30 k-points) on 4 vCPUs (AMD EPYC), summing to 1.9 min.", "UppASD, classical Heisenberg Monte Carlo temperature scan with the model's ground state (2 spins and 16 couplings per cell, supercells of some thousands of spins): 27 s on 16 vCPUs (Intel Xeon).", "Together these used 36 vCPU-minutes."]}}